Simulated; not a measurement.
{"formula": "CuZnTi(PO4)3", "space_group": "R3c", "property": "pair of antisites", "of": {"defect": "Cu and Ti on each other's sites", "charge": 0}, "method": {"name": "r²SCAN supercell, relaxed in a fixed cell", "program": "dft", "known_error": "It wasn't checked against measurement; in our tests larger cells changed it by up to 0.52 eV, and may change it by more where the two atoms aren't neighbours or leave their sites."}, "notes": ["Two nearby atoms of unlike elements, from among Cu, Ti and Zn, were exchanged in an antiferromagnetic supercell of 72 atoms that repeats every 8.5 Å, and all atoms were relaxed in the fixed cell.", "Only the neutral defect was calculated, though in a crystal with a gap a charged one may cost less.", "The remaining notes are on the crystal's structure and ground state.", "r²SCAN can choose the wrong magnetic order, or give one to a crystal that really has none."], "caution": "The crystal's structure or ground state is in some doubt; see the notes after the results.", "values": {"energy_to_exchange_two_nearby_atoms_eV": 0.15}, "structure": {"cell": {"a": 8.504, "c": 20.391}, "sites": [["Cu", "6a", 0, 0, 0.0017], ["Zn", "6a", 0, 0, 0.142], ["Ti", "6a", 0, 0, 0.2876], ["P", "18b", 0.0408, 0.3722, 0.0624], ["O", "18b", 0.0179, 0.1811, 0.0683], ["O", "18b", 0.1336, 0.4684, 0.1248], ["O", "18b", 0.1477, 0.4754, 0.001], ["O", "18b", 0.1692, 0.4827, 0.3866]], "relaxed_in": "r²SCAN", "starting_structure": "a calculated one from the Materials Project"}, "ground_state": {"method": "r²SCAN", "program": "dft", "energy_above_hull_meV_per_atom": 62, "magnetic_order": "antiferromagnetic"}, "notes_on_the_results": {"notes": ["The cheapest pair is Cu–Ti (4.37 Å), whose exchange takes 0.15 eV.", "The mean distance to the atoms that were nearest to each site goes from 1.96 to 1.94 Å with Ti on Cu's site (6 O, which end at 1.85 to 2.03 Å) and from 1.95 to 1.97 Å with Cu on Ti's site (6 O).", "The exchanged atoms' moments: Cu +1.1 μB, against +1.1 on its own site. Each is counted in a sphere whose size follows the atom's shortest bond, so part of a change can come from that. The crystal's gap in r²SCAN is 1.10 eV, and the swap leaves no level deep in it, and no free electrons or holes.", "A learned potential (PET-OMat) gave DFT its first guesses, and found no other low minimum by pushing the atoms around this pair, leaving aside any in which it goes back. Also relaxed: Cu–Ti (5.00 Å), 0.09 eV higher; Cu–Zn (2.86 Å), 0.86 eV higher. A further pair was relaxed only with that potential, which puts Ti–Zn (2.97 Å) higher, though it can misrank them.", "The remaining notes are on the crystal's structure and ground state.", "Without a U, the gap in r²SCAN of a compound with moments on an open d shell can be several times too narrow."]}, "run_times": {"this_property": ["The learned potential PET-OMat, relaxations of a supercell with an antisite pair (72 atoms, 4 defect positions): 83 s on 16 vCPUs (AMD EPYC).", "r²SCAN relaxation in a fixed cell, 5 runs (72 atoms, 16 k-points, spin-polarised): from 27 s to 68 s (both of those: 7 steps) on 16 vCPUs, summing to 4.5 min.", "r²SCAN single point, 11 runs (spin-polarised): from 13 s (36 atoms, 32 k-points) to 50 s (72 atoms, 25 k-points) on 16 vCPUs, summing to 5.7 min.", "Together these used 3.1 vCPU-hours.", "Its runs, timed or not, include those on the perfect crystal."]}}